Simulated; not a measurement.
{"formula": "CrSb2", "space_group": "Pnnm", "property": "sound speeds, the Debye temperature, and rough estimates of the thermal conductivity", "method": {"name": "Christoffel's equation for sound, starting from the crystal as relaxed in rev-vdW-DF2", "program": "VASP 6.6.1", "run_in": "rev-vdW-DF2", "by_quantity": ["Debye temperature, longitudinal speed of sound, transverse speed of sound: rev-vdW-DF2, from the elastic constants"], "in_general": "The elastic constants, from strained cells in the ground state's own method, give the speeds and the Debye temperature. Cahill's model gives the conductivity of a glass, and Slack's formula a rough one for the crystal, with no scattering calculated and the anharmonicity guessed from Poisson's ratio. In our test on 51 measured crystals, with r²SCAN's elastic constants, Slack's was typically off by a factor of 2.6, either way. The ground state's own program gives the stresses. Our own scripts fit the elastic constants to them, and apply the published formulas."}, "values": {"longitudinal_sound_speed_of_a_polycrystal_in_km/s": 4.37, "shear_sound_speed_of_a_polycrystal_in_km/s": 2.58, "Debye_mean_of_the_sound_speeds_in_km/s": 2.84, "highest_sound_speed_in_any_direction_in_km/s": 4.88, "lowest_sound_speed_in_any_direction_in_km/s": 2.03, "acoustic_impedance_of_a_polycrystal_in_MRayl": 31.5, "Debye_temperature_from_the_elastic_constants_in_K": 298, "least_lattice_thermal_conductivity_at_300_K_by_Cahill's_model_in_W/(m_K)": 0.62, "lattice_thermal_conductivity_at_300_K_by_Slack's_formula_in_W/(m_K)": null}, "structure": {"cell": {"a": 6.011, "b": 6.871, "c": 3.3}, "sites": [["Cr", "2a", 0, 0, 0], ["Sb", "4g", 0.1826, 0.3624, 0]], "relaxed_in": "rev-vdW-DF2", "starting_structure": "a measured one from the Crystallography Open Database"}, "notes_on_the_results": {"notes": ["Sound, from the elastic constants by VASP's rev-vdW-DF2: in a polycrystal 4.37 km/s lengthwise and 2.58 in shear, from a bulk modulus of 73.5 GPa, a shear modulus of 48.1 GPa and a density of 7.20 g/cm³. Its acoustic impedance is 31.5 MRayl.", "The three waves' speeds in km/s are 4.43, 3.09 and 2.79 along a; 4.67, 3.09 and 2.03 along b; 4.09, 2.79 and 2.03 along c. Over all directions they range from 2.03 to 4.88.", "Debye temperature: 298 K, from a mean speed of 2.84 km/s, which is over the single crystal's directions and weights the slowest waves most.", "Cahill's model gives 0.62 W/(m K) at 300 K for the conductivity that its lattice would have as a glass, which is roughly the least that it could have.", "In rev-vdW-DF2 it is a metal, whose electrons carry and scatter heat, so Slack's estimate is left out."]}, "run_times": {"this_calculation": ["The learned potential PET-OMat, finite-difference Hessian to precondition DFT's relaxation, 9 runs (12 atoms): 9 to 14 s each on 4 vCPUs (Intel Xeon), summing to 1.9 min.", "VASP, rev-vdW-DF2 relaxation in a fixed cell for the elastic constants, 9 runs (12 atoms, 504 k-points, spin-polarised): from 43 min (3 steps) to 5.2 h (5 steps) on 16 vCPUs, summing to 21 h.", "Together these used 331 vCPU-hours."]}}